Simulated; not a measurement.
{"formula": "C32H24N6O2", "space_group": "P-1", "property": "Bader charges", "method": {"name": "r²SCAN+rVV10, with Bader's analysis of the density", "program": "our DFT code", "known_error": "In our tests on over 100 crystals, our DFT code's and VASP's mean charges of an element differed by 0.01 e in the median, and by about 0.3 e at most, in perchlorates, where our DFT code's match a calculation with all the electrons."}, "notes": ["Sites are numbered by element in the order of the structure's list, and are given only where an element's atoms differ by 0.05 e or more.", "A Bader charge is not an oxidation state: in a salt it's usually smaller, and in an alloy it also counts how the atoms share the space.", "Our own script averages the atoms' charges, and gives any maximum of the density on a bond between two like atoms of a non-metal or metalloid to those atoms.", "The remaining notes are on the crystal's structure and ground state.", "In a crystal of molecules, the gap in r²SCAN+rVV10 was typically 35 to 45% narrower than by G₀W₀ in our tests."], "structure": {"cell": {"a": 6.171, "b": 9.912, "c": 10.047, "alpha": 91.91, "beta": 97.76, "gamma": 103.48}, "sites": [["C", "2i", 0.0053, 0.3818, 0.2446], ["C", "2i", 0.0325, 0.955, 0.2999], ["C", "2i", 0.0682, 0.2265, 0.0304], ["C", "2i", 0.1033, 0.1422, 0.9138], ["C", "2i", 0.1042, 0.7034, 0.9866], ["C", "2i", 0.1324, 0.6219, 0.8782], ["C", "2i", 0.1564, 0.993, 0.6923], ["C", "2i", 0.17, 0.3063, 0.2518], ["C", "2i", 0.2971, 0.092, 0.916], ["C", "2i", 0.3161, 0.3063, 0.3815], ["C", "2i", 0.3256, 0.0182, 0.8025], ["C", "2i", 0.3384, 0.7176, 0.4922], ["C", "2i", 0.3659, 0.3404, 0.6113], ["C", "2i", 0.4213, 0.5456, 0.011], ["C", "2i", 0.4213, 0.6863, 0.3762], ["C", "2i", 0.4735, 0.7237, 0.6154], ["H", "2i", 0.0143, 0.558, 0.6678], ["H", "2i", 0.1707, 0.9752, 0.383], ["H", "2i", 0.1687, 0.9334, 0.6025], ["H", "2i", 0.2081, 0.7148, 0.0835], ["H", "2i", 0.1687, 0.7324, 0.4869], ["H", "2i", 0.2956, 0.3654, 0.6999], ["H", "2i", 0.3145, 0.5043, 0.0859], ["H", "2i", 0.3217, 0.6829, 0.2783], ["H", "2i", 0.4222, 0.1127, 1.0054], ["H", "2i", 0.4178, 0.7475, 0.709], ["H", "2i", 0.4786, 0.9825, 0.8], ["H", "2i", 0.4833, 0.3488, 0.955], ["O", "2i", 0.2867, 0.5451, 0.8837], ["N", "2i", 0.0587, 0.8804, 0.1935], ["N", "2i", 0.2064, 0.2326, 0.1459], ["N", "2i", 0.237, 0.3384, 0.4933]], "relaxed_in": "r²SCAN+rVV10", "starting_structure": "a measured one from the Crystallography Open Database"}, "values": {"mean_charges_e": {"C": 0.26, "H": 0.07, "O": -1.16, "N": -1.29}, "charges_of_unlike_sites_e": {"C1": -0.02, "C2": 0.58, "C3": 0.59, "C4": 0.55, "C5": -0.02, "C6": 0.52, "C7": -0.03, "C8": 0.56, "C9": -0.04, "C10": 0.55, "C11": -0.03, "C12": -0.05, "C13": 0.56, "C14": 0.48, "C15": -0.03, "C16": -0.03, "H1": 0.11, "H2": 0.05, "H3": 0.06, "H4": 0.09, "H5": 0.1, "H6": 0.07, "H7": 0.05, "H8": 0.06, "H9": 0.08, "H10": 0.08, "H11": 0.09, "H12": 0.05}, "mean_basin_volumes_Å3": {"C": 9.8, "H": 6.1, "O": 13.9, "N": 15.8}}, "ground_state": {"method": "r²SCAN+rVV10", "program": "our DFT code", "energy_above_hull_meV_per_atom": 227, "magnetic_order": "none"}, "run_times": {"this_property": ["Our DFT code, r²SCAN+rVV10 single point with Bader charges (64 atoms, 72 k-points): 41 s on 16 vCPUs (Intel Xeon)."]}}